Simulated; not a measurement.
{"formula": "Ho", "space_group": "P6_3/mmc", "property": "the elastic constants, and the bulk, shear and Young's moduli, in HSE06", "method": {"name": "small strains in HSE06, starting from the crystal as relaxed in HSE06", "program": "dft", "run_in": "HSE06", "as_run": ["There are no reliable elastic constants in HSE06. The change in r²SCAN's energies between the two k-meshes doesn't fit a stress that is linear in the strain, so it can't correct for the coarse k-mesh."], "in_general": "The crystal is relaxed in HSE06, with D3 dispersion if its ground state is in HSE06+D3 or has layers, chains or molecules, and strained slightly along each independent direction, in its magnetic order. Each cell's atoms are relaxed on a coarse k-mesh, and r²SCAN's change of stress on a fine one corrects for that, except in magnetic, correlated or nearly gapless insulators. The moduli are Hill's means at 0 K. The DFT code relaxes the crystal and each strained cell's atoms, and gives the stresses. Our own scripts combine them and fit the constants.", "caveats": ["Our PAW files hold the 4f electrons of Ho in the core, as those of a trivalent ion, so its 4f moments and levels are left out unless a method treats that shell by name."]}, "caution": "Some of these results are doubtful; see the notes after them.", "values": {"bulk_modulus_in_HSE06_in_GPa": null, "shear_modulus_in_HSE06_in_GPa": null, "Young's_modulus_in_HSE06_in_GPa": null}, "structure": {"cell": {"a": 3.599, "c": 5.773}, "sites": [["Ho", "2c", "1/3", "2/3", 0.25]], "relaxed_in": "HSE06", "starting_structure": "a measured one from the Crystallography Open Database"}, "notes_on_the_results": {"notes": ["There are no reliable elastic constants in HSE06. The change in r²SCAN's energies between the two k-meshes doesn't fit a stress that is linear in the strain, so it can't correct for the coarse k-mesh.", "A linear fit to the stresses all the same gives, in GPa, C₁₁ = 90.2, C₁₂ = 29.4, C₁₃ = 14.8, C₃₃ = 92.3, C₄₄ = 32.8 (atoms relaxed under strains of about 2%, x along a and y in the plane of a and b). Hill's mean of those gives a bulk modulus of 43.4 GPa and a shear modulus of 33.2 GPa. These numbers may be far off, and don't count as results."]}, "run_times": {"this_calculation": ["r²SCAN relaxation in a fixed cell for the elastic constants, 5 runs (2 atoms, 7,406 k-points, spin-polarised): from 19 s (1 step) to 1.9 min (3 steps) on 16 vCPUs, summing to 4.6 min.", "HSE06 relaxation in a fixed cell for the elastic constants, 5 runs (2 atoms, 847 k-points, spin-polarised, 1 step): 4.3 to 10 min each on 16 vCPUs (Intel Xeon), summing to 37 min.", "r²SCAN single point for the elastic constants, 17 runs (2 atoms, spin-polarised): from 8 s (847 k-points) to 68 s (7,406 k-points) on 4 vCPUs (Intel Xeon), summing to 9.6 min.", "r²SCAN single point for the elastic constants, 2 runs (2 atoms, 7,406 k-points, spin-polarised): 54 to 60 s each on 16 vCPUs (AMD EPYC).", "HSE06 single point for the elastic constants, 3 runs (2 atoms, 1,176 k-points, spin-polarised): 6.9 to 15 min each on 16 vCPUs (Intel Xeon), summing to 36 min.", "HSE06 single point for the elastic constants, unfinished (2 atoms, 1,176 k-points, spin-polarised): 5.0 h on 16 vCPUs (AMD EPYC).", "Together these used 102 vCPU-hours."]}}